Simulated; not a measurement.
{"fragment": "P", "formula": "P", "face": "NiSi(010)", "about": "Part of a network of reactions for the thermal atomic layer deposition of NiSi on itself. The slab was cut from the crystal at rev-vdW-DF2's lattice (a = 5.156, b = 3.364, c = 5.600 Å), and is 6.7 Å thick, with its lowest 40% of atoms held and Ni and Si outermost. In rev-vdW-DF2 its surface energy is 16% above that of the lowest face that was tried, (111), at chemical potentials midway between those of the film's equilibria with its two neighbouring solids. In rev-vdW-DF2's tests of this slab with Cl, CO and an adatom, a finer k-mesh than the energies' moved an energy of adsorption by up to 0.01 eV (0.9%), a wider cell (where the site was the same) by 0.05 eV (3.9%), and more held layers by 0.03 eV (2.3%), where the percentages are of those energies' mean size. Large adsorbates in the wide cell also shift the top atoms sideways, by up to 0.5 Å, which those tests don't cover. ", "method": "Plane-wave PAW DFT. rev-vdW-DF2 made the structures and vibrations, from starts that learned potentials proposed, and r²SCAN+rVV10, optB88-vdW and RPBE are single points on those structures. optB88-vdW is close kin to rev-vdW-DF2, so their agreement shows little, and RPBE has no dispersion, so it binds large fragments too weakly. A star marks what is adsorbed. Each fragment is alone in its cell on a clean face, where a film that grows is crowded and rough. Energies are electronic, with no zero-point energy unless they say so. The slab is Ni40Si40, with its lowest 32 atoms held, in a cell of 1.16 nm² by 20 Å, with a dipole correction. Its k-mesh is 2×2 shifted for structures and 3×3 shifted for energies, which are extrapolated from a Gaussian smearing of 0.2 eV. Each energy had a search for lower electronic states. rev-vdW-DF2's also tested for a magnet, and the other methods have spin only where it found one. Free molecules and solids were relaxed in rev-vdW-DF2 too, in cells and meshes of their own, and each method has one cutoff for them and the slab. Atoms count as bonded within 1.22 times the sum of their covalent radii plus 0.1 Å, and hollows of different stacking aren't told apart. Wavenumbers are with the slab held still, so by the reduced mass the stretch of a bond to one of its atoms is too low, by up to about half where that atom is much the lighter.", "search": "The learned potential PET-MAD relaxed 32 starts, which were made by docking it at random sites. Another learned potential relaxed 48 more starts. DFT relaxed 2 of the proposed structures.", "known_errors": ["Against 9 binding energies of H, O and small molecules on Ru, Rh and Ir, derived from measurements, the mean absolute error was 0.33 eV (29% of the mean size) in rev-vdW-DF2, 0.49 (43%) in r²SCAN+rVV10, 0.33 (29%) in optB88-vdW and 0.29 (25%) in RPBE. In rev-vdW-DF2, all of them were too strong. RPBE's error is mostly that of NH₃ and two alkanes, which it binds too weakly or not at all. In rev-vdW-DF2, 7 differences between them of over 0.2 eV (0.61 on average) were 25% off, and 100% had the right sign. So rev-vdW-DF2 missed our pass mark (0.2 eV and 25%, with differences under 50% off and 85% right in sign). Trends between faces are barely tested. No measured case had a halogen, a precursor or a large ligand, or was on Mo or a compound.", "No measured case had B, Si, P, a bare cluster or a C–C scission, and the error in an energy of formation grows with each atom.", "A random 75 early fragments were searched again, about three times as hard and from another seed. In rev-vdW-DF2 that found a state over 0.1 eV lower (3% of a mean formation energy) in 6 of them, by at most 0.8 eV. The larger ones among them had had about 50 to 65 starts on PET-MAD, where later ones have 112."], "formation_energy_eV": {"reaction": "PH3(g) → P* + 1.5 H2(g)", "rev-vdW-DF2": -1.43, "r²SCAN+rVV10": -1.58, "optB88-vdW": -1.38, "RPBE": -1.07, "range": "0.51 eV, 37% of their mean size (0.20 eV without RPBE)", "signs": "agree"}, "in_rev-vdW-DF2": {"bonded": "P to 1 Ni and 2 Si", "bonds_to_the_slab_Å": {"P1–Si(s)": [2.22, 2.28], "P1–Ni(s)": [2.27]}, "bader_charge_e": -0.88, "work_function_eV": {"clean": 5.01, "with_it": 5.05}, "d_band_centre_of_the_bonded_atoms_when_clean_eV": -1.77, "largest_move_of_a_slab_atom_Å": 0.14, "wavenumbers_cm-1": "200 272 321", "poses_and_their_eV_above_it_on_the_structures_mesh": [["P to 1 Ni and 2 Si", 0.0], ["P to 1 Ni and 2 Si", 0.49]], "structure_Å": "P1 0.00 0.00 1.30; Si(s) 1.69 0.88 0.05; Si(s) -0.33 -1.82 0.08; Ni(s) -1.83 0.04 -0.04"}, "run_times": ["a search for a fragment's poses with the learned potential PET-MAD (81 atoms): 51 s on 16 vCPUs (AMD EPYC).", "relaxations with a learned potential, and not DFT (81 atoms): 5 s on one shared H100.", "rev-vdW-DF2 relaxation of a slab, 3 runs (80 to 81 atoms): 40 to 237 s each on 16 vCPUs (AMD EPYC, Intel Xeon).", "rev-vdW-DF2 single point on a slab, with a search for lower electronic states, 3 runs (80 to 81 atoms): 25 to 585 s each on 16 vCPUs (AMD EPYC, Intel Xeon).", "r²SCAN+rVV10 single point on a slab, with a search for lower electronic states, 2 runs (80 to 81 atoms): 197 to 361 s each on 16 vCPUs (Intel Xeon).", "optB88-vdW single point on a slab, with a search for lower electronic states, 2 runs (80 to 81 atoms): 36 to 40 s each on 16 vCPUs (AMD EPYC).", "RPBE single point on a slab, with a search for lower electronic states, 2 runs (80 to 81 atoms): 29 to 38 s each on 16 vCPUs (AMD EPYC).", "rev-vdW-DF2 force constants of an adsorbate by finite differences in the DFT code (81 atoms): 59 s on 16 vCPUs (AMD EPYC)."]}